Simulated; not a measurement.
{"formula": "Cu2ZnGeS4", "space_group": "I-4", "property": "relaxed structure and ground state", "method": {"name": "r²SCAN+D3", "program": "dft", "in_general": "The crystal is relaxed with density functional theory in a plane-wave PAW code, using r²SCAN+D3, with spin. That is r²SCAN, a meta-GGA functional, with the D3(BJ) correction for dispersion forces. DFT starts from a learned potential's guess (PET-MAD or PET-OMat) where that lies near the starting structure, and from the starting structure too where the guess goes far. A few collinear magnetic orders are tried wherever a moment survives, and the relaxation keeps the starting symmetry unless such an order lowers it. All this is at 0 K, for perfectly ordered crystals, without zero-point energy, spin–orbit coupling or a Hubbard U. D3 adds an attraction between pairs of atoms, whose strength goes by their elements and their numbers of neighbours. It is used with Becke–Johnson damping and without its three-body term. D4 has one, but its pair terms differ too, since they depend on charges and have other fitted numbers. In the binding between layers, chains or molecules, that difference outweighed the triples in about half of 38 crystals that we compared. For some elements the pairs' strength can change abruptly with the number of neighbours, which put steps of up to 75 meV per atom in the energies of their measured crystals as we scaled the cells. Such steps turned up with Cr, Mn, Fe, Co, Ni, Ge, Mo, Tc, Ru, Pd, In, Sn, W, Re, Tl and Pb, though seldom with some of them."}, "notes": ["The dispersion term of r²SCAN+D3 can change abruptly with an atom's number of neighbours. As we scaled measured crystals' cells, this put steps of up to 5 meV per atom in the energies of some with Ge. We didn't check this crystal or its elements' references for such a step. One could make its cell and energy wrong."], "values": {"volume_Å3_per_atom": 18.22, "density_g_per_cm3": 4.48, "formation_energy_eV_per_atom": -0.559, "band_gap_eV": 1.09, "least_direct_gap_eV": 1.09, "magnetic_order": "none"}, "structure": {"cell": {"a": 5.278, "c": 10.467}, "sites": [["Cu", "2a", 0, 0, 0], ["Cu", "2c", 0, 0.5, 0.25], ["Zn", "2b", 0, 0, 0.5], ["Ge", "2d", 0, 0.5, 0.75], ["S", "8g", 0.2426, 0.2496, 0.873]], "relaxed_in": "r²SCAN+D3", "starting_structure": "a calculated one from the Materials Cloud three-dimensional crystals database, as copied in the data set Massive Atomic Diversity", "before_relaxation": {"space_group": "I-4", "cell": {"a": 5.267, "c": 10.484}, "sites": [["Cu", "2a", 0, 0, 0], ["Cu", "2c", 0, 0.5, 0.25], ["Zn", "2b", 0, 0, 0.5], ["Ge", "2d", 0, 0.5, 0.75], ["S", "8g", 0.2442, 0.2461, 0.8736]]}}, "notes_on_the_results": {"notes": ["Relaxed Cu₂ZnGeS₄: space group I-4, 8 atoms in the primitive cell, 18.22 Å³ per atom, 4.48 g/cm³", "Neighbours: Cu1 has 4 S at 2.27 Å [CuS₄ tetrahedron]. Cu2 has 4 S at 2.29 Å [CuS₄ tetrahedron]. Zn has 4 S at 2.31 Å [ZnS₄ tetrahedron]. Ge has 4 S at 2.25 Å [GeS₄ tetrahedron]. S has 1 Ge at 2.25 Å, 2 Cu at 2.27 and 2.29 Å and 1 Zn at 2.31 Å. The shortest Cu–Cu distance is 3.72 Å, Cu–Zn 3.72 Å, Cu–Ge 3.72 Å and Zn–Ge 3.72 Å.", "Formation energy: −0.559 eV per atom, from fcc Cu (space group Fm-3m), hcp Zn (space group P6_3/mmc), Ge (space group Fd-3m) and orthorhombic S₈ (space group Fddd).", "Magnetism: no moments survive from a start with parallel spins.", "Band gap (r²SCAN+D3): 1.09 eV, direct, at Γ."]}, "run_times": {"this_calculation": ["r²SCAN+D3 single point, 2 runs (8 atoms): 12 s (245 k-points) and 22 s (75 k-points, spin-polarised) on 4 vCPUs.", "r²SCAN+D3 relaxation (8 atoms, 75 k-points, 5 steps): 16 s on 4 vCPUs (AMD EPYC).", "r²SCAN+D3 single point with band energies, 2 runs (8 atoms, 75 k-points): 5 s (bands at 3 k-points) and 12 s (bands at 80 k-points) on 4 vCPUs (AMD EPYC).", "s-dftd3, D3 dispersion energies at several volumes (8 atoms): 1 s on 4 vCPUs (AMD EPYC).", "Together these used 4.5 vCPU-minutes."]}}